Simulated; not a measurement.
{"formula": "Ni2IrTe6", "space_group": "C2/m", "property": "electric field gradients and quadrupole couplings", "method": {"name": "r²SCAN+rVV10", "program": "our DFT code", "known_error": "These runs use's own PAW data, which differ from the ground state's."}, "notes": ["The gradients are for atoms at rest. Vzz is the tensor's principal value of largest size. A coupling is the size of eQVzz/h, for the isotope's tabulated quadrupole moment Q (Stone, IAEA, INDC(NDS)-0833, 2021). A site's number counts its element's sites in the structure's order.", "Spin–orbit coupling is left out, which can move the gradients at and beside Ir and Te. In our tests it moved some heavy elements' by next to nothing, and Bi's in Bi₂Se₃ by over half."], "caution": "Some of these results are doubtful; see the notes after them.", "values": {"sites": {"Ni": {"Vzz_1e21_V_per_m2": 0.93, "asymmetry": 0.58, "isotope": "61Ni", "quadrupole_coupling_size_MHz": 3.63, "highest_NQR_line_MHz": 1.91}, "Ir": {"Vzz_1e21_V_per_m2": 10.6, "asymmetry": 0.36, "Vzz_axis": "at 68° to its shortest bond (to Te)", "isotope": "191Ir", "quadrupole_coupling_size_MHz": 208, "highest_NQR_line_MHz": 106}, "Te1": {"Vzz_1e21_V_per_m2": 14.0, "asymmetry": 0.4}, "Te2": {"Vzz_1e21_V_per_m2": 11.3, "asymmetry": 0.39}, "Te3": {"Vzz_1e21_V_per_m2": 14.5, "asymmetry": 0.1}}}, "structure": {"cell": {"a": 20.226, "b": 3.906, "c": 5.317, "beta": 90.69}, "sites": [["Ni", "4i", 0.3321, 0, 0.0053], ["Ir", "2a", 0, 0, 0], ["Te", "4i", 0.1148, 0, 0.2378], ["Te", "4i", 0.2208, 0, 0.7606], ["Te", "4i", 0.4449, 0, 0.2605]], "relaxed_in": "r²SCAN+rVV10", "starting_structure": "a calculated one from the Alexandria database"}, "ground_state": {"method": "r²SCAN+rVV10", "program": "our DFT code", "energy_above_hull_meV_per_atom": 3, "magnetic_order": "none"}, "notes_on_the_results": {"notes": ["By Löwdin's projections in our DFT code, Ir's d orbitals hold 8.14 electrons, and dxy + dx²−y² − (dxz + dyz)/2 − dz² is +0.02, with z along the axis of Vzz. These counts move charge from anions to cations, so they compare only between sites with like neighbours, and to about 0.03 electron. A positive imbalance makes Vzz more positive, but uneven p orbitals, which aren't counted, often outweigh it.", "The gradient at Ir is less sure than the known error says.", "The gradient at Ni is less sure than the known error says. In our repeats of gradients over 0.3 × 10²¹ V/m² that passed our other checks, our DFT code's and VASP's sizes differed by over a quarter at 17 of 48 sites of Ni, against 4% of the sites of most other elements.", "At Ni, Te1, Te2 and Te3, a coarser mesh of k-points may change the gradient by up to a quarter, or by 0.04 × 10²¹ V/m² where it is small."]}, "run_times": {"this_property": ["Our DFT code, r²SCAN+rVV10 single point with electric field gradients (9 atoms, 1,980 k-points): 77 s on 16 vCPUs (Intel Xeon).", "Our DFT code, r²SCAN+rVV10 single point with electric field gradients on a coarser k-mesh as a check (9 atoms, 960 k-points): 2.8 min on 4 vCPUs (Intel Xeon).", "Our DFT code, r²SCAN+rVV10 single point (9 atoms, 450 k-points): 25 s on 16 vCPUs (AMD EPYC).", "Together these used 38 vCPU-minutes."]}}